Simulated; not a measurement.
{"formula": "CoCr2Te4", "space_group": "C2/m", "property": "Bader charges", "method": {"name": "r²SCAN, with Bader's analysis of the density", "program": "our DFT code", "known_error": "In our tests on over 100 crystals, our DFT code's and VASP's mean charges of an element differed by 0.01 e in the median, and by about 0.3 e at most, in perchlorates, where our DFT code's match a calculation with all the electrons."}, "notes": ["A Bader charge is not an oxidation state: in a salt it's usually smaller, and in an alloy it also counts how the atoms share the space.", "Our own script averages the atoms' charges, and gives any maximum of the density on a bond between two like atoms of a non-metal or metalloid to those atoms.", "Electrons between the atoms, as in an electride, count as an atom's unless the density has a maximum there.", "The values leave out spin–orbit coupling.", "The remaining notes are on the crystal's structure and ground state.", "r²SCAN can give a metal moments that are too large, or that the real one lacks, and can choose the wrong order.", "r²SCAN puts the magnetic metals Cr, Fe and Co too low in energy beside many of their compounds, so this crystal's energy above the hull may be too high."], "values": {"mean_charges_e": {"Co": 0.36, "Cr": 0.96, "Te": -0.57}, "mean_basin_volumes_Å3": {"Co": 13.0, "Cr": 12.2, "Te": 31.2}}, "structure": {"cell": {"a": 13.533, "b": 4.031, "c": 6.894, "beta": 120.33}, "sites": [["Co", "2a", 0, 0, 0], ["Cr", "4i", 0.2543, 0, 0.2668], ["Te", "4i", 0.1198, 0, 0.454], ["Te", "4i", 0.3737, 0, 0.0354]], "relaxed_in": "r²SCAN", "starting_structure": "a calculated one from the Materials Project"}, "ground_state": {"method": "r²SCAN", "program": "our DFT code", "energy_above_hull_meV_per_atom": 31, "magnetic_order": "ferromagnetic"}, "run_times": {"this_property": ["Our DFT code, r²SCAN single point with Bader charges (7 atoms, 560 k-points, spin-polarised): 46 s on 16 vCPUs (AMD EPYC)."]}}